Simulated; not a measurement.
{"material": "amorphous Si₅₅Y₃₆Ca₉ oxide", "nominal_atomic_percent": {"Ca": 3.3, "O": 63.37, "Si": 20.15, "Y": 13.19}, "how_its_cells_were_made": "The learned potential PET-MAD-S 1.6 cooled 6 melts of about 99 atoms (starting temperature 3900 to 4200 K) at 86 to 93 K/ps, with its pressure corrected to DFT's, to 45% of their starting temperature, and then to 300 K in a few ps. VASP, in r²SCAN+rVV10 without spin, then relaxed each glass's atoms and volume at 0 K. Springs kept the hot anions from pairing. So fast a quench leaves more disorder than a real glass has, and the composition may really crystallise or unmix.", "cells": 6, "density": {"method": "The volume that VASP's r²SCAN+rVV10 gave after the learned potential's quench.", "known_error": "It was 4% from the measured density (root mean square) in 45 oxide glasses and dense films.", "g_per_cm3": 3.55}, "thermal_conductivity": {"method": "Calculated by the harmonic theory of Allen and Feldman, in r²SCAN+rVV10 without spin, by our plane-wave PAW DFT code. That relaxed each cell's atoms again at its volume, to 0.003 eV/Å, and found its force constants by perturbation theory, at 500 eV and Γ. They were interpolated to 4×4×4 wavevectors, with the long-ranged forces of the Born charges. A mode's diffusivity sums its couplings to the others by the heat flux, and we gave that sum's delta function a Gaussian's standard deviation of 1.2 to 1.3 meV, which is four spacings of the lower half of the modes. The modes have Bose–Einstein statistics, and the structure is frozen at every temperature. Anharmonicity, the long free paths of sound waves, any electrons' heat and a film's interfaces are left out.", "known_error": "It usually reads low, and it failed its check on films. For about 55 bulk oxide glasses at room temperature, it gave a median 0.8 of the measured value, and 0.65 to 1.1 for eight in ten. About a quarter of those were measured as diffusivities, which we multiplied by our own heat capacities. For 19 oxide and nitride films the median was 0.8 too, but that range was 0.5 to 1.6, and it predicted the changes between one laboratory's films no better than assuming none. In–Zn and In–Ga–Zn oxides read 0.45 to 0.75, and no oxide of Hf or Zr could be checked. Other temperatures are nearly unchecked, and the cold values can be much lower still, as Si₃N₄'s was at 100 K.", "numerical_tests": "In tests on three to fourteen oxide cells each, other k-points, a higher cutoff or HSE06 moved the value at 300 K by under 2%. Twice the atoms moved Al₂O₃'s by 2%, and SiO₂'s by −1 ± 8%. VASP's force constants, with our own sum, agreed within 3% in two cells.", "cautions": ["Some of these results are doubtful; see the notes after them."], "at_300_k_w_per_m_k": 0.709, "its_standard_error_over_the_cells": 0.02, "by_cell_at_300_k_w_per_m_k": {"1": 0.725, "2": 0.744, "3": 0.723, "4": 0.627, "5": 0.722, "6": 0.711}, "thermal_diffusivity_at_300_k_mm2_per_s": 0.342, "by_temperature_w_per_m_k": {"100 K": 0.396, "150 K": 0.524, "200 K": 0.608, "250 K": 0.666, "300 K": 0.709, "400 K": 0.766, "500 K": 0.802, "600 K": 0.825}, "notes_on_the_results": {"cautions": ["In cells 4 and 5, some interpolated modes away from Γ are imaginary, and are left out."]}}, "minimum_thermal_conductivity": {"method": "Cahill and Pohl's formula, for comparison, with the speeds of sound from Voigt's averages of VASP's r²SCAN+rVV10 elastic constants. For those a learned potential proposed how the ions follow a strain.", "known_error": "For about 75 oxides and nitrides, the value at 300 K was a median 1.0 times the measured one, and 0.7 to 1.6 for eight in ten. Such cells' Young's moduli average about a fifth under the measured ones, so the speeds are probably a tenth low.", "longitudinal_and_transverse_speeds_km_per_s": [5.5, 2.94], "at_300_k_w_per_m_k": 0.98, "at_high_temperature_w_per_m_k": 1.1}, "thermodynamics": {"method": "Our harmonic sums over the same r²SCAN+rVV10 modes of our DFT code, at constant volume.", "known_error": "They weren't checked against measurements. They leave out anharmonicity, expansion, the glass transition and the configurational entropy.", "heat_capacity_j_per_g_k": {"100 K": 0.232, "150 K": 0.353, "200 K": 0.448, "250 K": 0.523, "300 K": 0.583, "400 K": 0.668, "500 K": 0.723, "600 K": 0.76}, "vibrational_entropy_at_300_k_j_per_k_and_mole_of_atoms": 17.1, "zero_point_energy_mev_per_atom": 86.2}, "vibrations": {"method": "Our sums over the same harmonic r²SCAN+rVV10 modes and Allen–Feldman diffusivities of our DFT code, with the cells pooled. A participation ratio is 1 where all atoms share a mode's energy equally.", "known_error": "They weren't checked against measurements. In four cells of various glasses, VASP's wavenumbers agreed within about 5 cm⁻¹ (root mean square). So small a cell describes the lowest band poorly, and overstates a localised mode's participation ratio.", "columns": ["per cent of the modes", "their mean diffusivity in mm²/s", "per cent of the conductivity at 300 K", "their mean participation ratio at Γ", "per cent of the infrared intensity at Γ, by the Born charges of every cell"], "by_wavenumber_per_cm": {"0 to 100": [6.7, 0.745, 21.4, 0.29, 0.8], "100 to 200": [16.6, 0.479, 32.9, 0.36, 4.4], "200 to 300": [15.9, 0.329, 20.3, 0.43, 9.4], "300 to 400": [12.9, 0.217, 9.7, 0.37, 7.8], "400 to 500": [11.5, 0.22, 7.5, 0.37, 10.3], "500 to 600": [8.9, 0.201, 4.6, 0.33, 6.9], "600 to 700": [3.3, 0.059, 0.4, 0.15, 2.5], "700 to 800": [3.5, 0.057, 0.3, 0.14, 3.9], "800 to 900": [4.5, 0.067, 0.4, 0.1, 13.0], "900 to 1000": [8.6, 0.146, 1.2, 0.18, 23.1], "1000 to 1100": [6.5, 0.238, 1.1, 0.18, 14.5], "1100 to 1200": [1.2, 0.245, 0.2, 0.07, 3.3]}}, "dielectric_response": {"method": "Perturbation theory in r²SCAN+rVV10 by our DFT code, on a shifted 2×2×2 mesh, with the ions' part from the harmonic modes at Γ. One soft mode can dominate that part in a cell, so these are medians over every cell.", "known_error": "These weren't themselves checked against measurements. In 356 oxide cells both constants were a median 2% above those of a method in VASP, whose static constant erred by about 25% against measured oxides. That one was 1.6 to 1.8 times too high for five of nine films with much La or Zr, and only 0.4 to 0.6 of the four highest measured constants, those of Nb₂O₅, SrTa₂O₆, LaLuO₃ and a bismuth borate.", "electronic_dielectric_constant": 2.92, "static_dielectric_constant": 9.49, "mean_born_charges_e": {"Ca": 2.43, "O": -1.89, "Si": 3.15, "Y": 3.65}}, "run_times": ["r²SCAN+rVV10 relaxation, perturbation theory with a field and Allen–Feldman sums in our DFT code, 6 runs (96 to 101 atoms): 425 to 588 s each on 16 vCPUs (AMD EPYC)."]}